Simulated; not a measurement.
{"formula": "SrCo6Ga12", "space_group": "R-3m", "property": "relaxed structure and formation energy", "method": {"name": "r²SCAN", "program": "dft", "known_error": "On magnetic metals in our tests, it missed measured formation enthalpies by 0.08 eV per atom and volumes by 2% on average. Its competing phases and elements may have used any of our builds. Put on one zero, their energies agreed within 0.13 meV per atom in nine of ten, but about one magnetic run in fifty ended in another state."}, "notes": ["A learned potential took the relaxation's first steps, and DFT finished it. No distortion of lower symmetry was looked for, except any that an order of spins or orbitals brings, so the crystal may be unstable against one.", "The hull is built from a list of measured and predicted phases of these elements, in the same method. Most of those were relaxed by a learned potential and then loosely by DFT, which in a few left the potential's cell as it was.", "In our tests the cohesive energies of 22 transition metals missed by 0.4 eV per atom on average, and a compound carries its elements' errors in proportion.", "The states at the Fermi level are averaged over about 0.1 eV.", "A label such as Ga1 counts that element's sites, in the structure's order.", "Our list of phases has no other structure of this formula, so none was compared.", "r²SCAN puts the magnetic metals Cr, Fe and Co too low in energy beside many of their compounds, so one that has been made can seem unstable, most of all where that element is among its competing phases. In our tests, the formation energies of CoSb, Co₂P, Zr₂Co, HfCo₂, FeGe, FeSi and Cr₃Si lay about 0.1 to 0.2 eV per atom above measured ones, but those of Pt's alloys with Cr or Fe (CrPt₃, FePt, FePt₃ and Fe₃Pt) lay about as far below."], "caution": "Some of these results are doubtful; see the notes after them.", "values": {"formation_energy_eV_per_atom": -0.167, "energy_above_hull_meV_per_atom": 103, "cohesive_energy_eV_per_atom": 3.55, "band_gap_eV": 0.0, "states_at_fermi_level_per_eV_per_atom": 0.49, "unenhanced_sommerfeld_coefficient_mJ_per_K2_per_mol_of_atoms": 1.15, "density_g_per_cm3": 7.34, "volume_Å3_per_atom": 15.22, "magnetic_order": "antiferromagnetic", "kind_of_order_is_decided_in_this_method": true, "net_moment_μB_per_formula_unit": 0.0, "dimensions_of_bonding": 3, "is_polar": false, "nearest_neighbours_Å": {"Co–Ga": 2.37, "Sr–Ga": 3.26}, "neighbours": {"Sr": "18 Ga (6 at 3.26 and 12 at 3.68 Å) and 6 Co at 3.73 Å", "Co": "8 Ga (7 at 2.37 to 2.47 and 1 at 2.90 Å), 2 Co at 3.03 Å and 1 Sr at 3.73 Å", "Ga1": "4 Co (2 at 2.42 and 2 at 2.47 Å), 7 Ga at 2.58 to 3.16 Å and 2 Sr at 3.68 Å", "Ga2": "4 Co (1 at 2.37, 2 at 2.40 and 1 at 2.90 Å), 7 Ga at 2.68 to 3.16 Å and 1 Sr at 3.26 Å"}, "lowest_mixture_of_other_formulas": [{"formula": "CoGa", "space_group": "Pm-3m", "share_of_atoms": 0.421, "formation_energy_eV_per_atom": -0.189, "structure_is_from": "the Materials Project"}, {"formula": "CoGa2", "space_group": "P4/mmm", "share_of_atoms": 0.316, "formation_energy_eV_per_atom": -0.204, "structure_is_by_analogy": true}, {"formula": "SrGa4", "space_group": "I4/mmm", "share_of_atoms": 0.263, "formation_energy_eV_per_atom": -0.479, "structure_is_from": "the Materials Project"}], "energy_above_that_mixture_meV_per_atom": 103}, "structure": {"cell": {"a": 10.911, "c": 8.415}, "sites": [["Sr", "3a", 0, 0, 0], ["Co", "18h", 0.1389, 0.8611, 0.5902], ["Ga", "18g", 0.3818, 0, 0.5], ["Ga", "18h", 0.0905, 0.9095, 0.3303]], "relaxed_in": "r²SCAN", "before_relaxation": {"source": "a calculated one from the Alexandria database", "space_group": "R-3m", "cell": {"a": 11.048, "c": 8.447}, "sites": [["Sr", "3a", 0, 0, 0], ["Co", "18h", 0.1383, 0.8617, 0.5921], ["Ga", "18g", 0.3809, 0, 0.5], ["Ga", "18h", 0.0903, 0.9097, 0.3305]]}}, "notes_on_the_results": {"notes": ["The formation energy is relative to fcc Sr (ferromagnetic in r²SCAN, unlike the real metal; the moments lower that metal by about 8 meV per Sr atom), ferromagnetic fcc Co (lower in r²SCAN than its usual form) and α-Ga.", "DFT often gives a metal weak moments that the real one lacks, so this one's may not be real."]}, "run_times": {"relaxation_and_ground_state": ["The learned potential PET-OMat, first guess at the structure, which DFT may not use (19 atoms): 11 s on 4 vCPUs (AMD EPYC).", "r²SCAN single point, 4 runs (19 atoms): from 15 s (5×5×5 k-mesh, light settings) to 44 s (54 k-points, spin-polarised) on 4 vCPUs (Intel Xeon), summing to 1.9 min.", "r²SCAN single point, 13 runs: from 13 s to 93 s (both of those: 19 atoms, 5×5×5 k-mesh, spin-polarised, light settings) on 16 vCPUs (Intel Xeon), summing to 9.0 min.", "r²SCAN relaxation, 4 runs (5 steps): from 22 s (19 atoms, 175 k-points) to 43 s (19 atoms, 175 k-points, spin-polarised) on 16 vCPUs (Intel Xeon), summing to 2.3 min.", "r²SCAN single point with band energies (38 atoms, 175 k-points, bands at 50 k-points, spin-polarised): 2.3 min on 16 vCPUs (Intel Xeon).", "Together these used 3.8 vCPU-hours."]}}